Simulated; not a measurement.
{"formula": "Ti4Ga5Sn", "space_group": "P4/m", "property": "orbital make-up of the electronic states", "method": {"name": "r²SCAN, with Löwdin's projections of the states", "program": "our DFT code", "known_error": "In our tests on 61 crystals, our DFT code and VASP agreed within 0.05 eV on a centre and 1 point on a share nine times in ten, but another choice of orbitals often changes a share by 10 to 60% of itself, and typically moves a centre by 0.1 eV, or by 0.3 for an early metal's d and 0.7 for a metal's p."}, "notes": ["Our DFT code projects the states on free atoms' orbitals, made orthogonal by Löwdin's method, and our own script averages over energy, so counts and shares are approximate.", "A shell's centre is the mean energy of the middle 80% of its filled states, over all its element's atoms, and its marks are the means around their 10% and 90% points. Its count includes its share of the bonds, so a formally empty shell has one too.", "Energies are from the Fermi level, and states are counted down to −17 eV. A shell may have gaps between its marks, so its centre is a mean and needn't be a level. Weight in a distant band can pull a mark far out, and the centre too.", "Densities of states are of both spins, and are converged to about 5%, except beside narrow peaks and in dips. Those at the Fermi level are averaged over about 0.1 eV, so beside a steep edge they take in its tail.", "The rest of the states lies in shells that aren't named, such as most elements' outer s, or in no orbital, as between the atoms. Most metals' empty p shells aren't projected on, so their neighbours' counts and shares take in part of that weight.", "These states are calculated without spin–orbit coupling, which would split Sn 5p."], "structure": {"cell": {"a": 6.362, "c": 4.01}, "sites": [["Ti", "4j", 0.1895, 0.3661, 0], ["Ga", "1a", 0, 0, 0], ["Ga", "4k", 0.0953, 0.6863, 0.5], ["Sn", "1d", 0.5, 0.5, 0.5]], "relaxed_in": "r²SCAN", "starting_structure": "a calculated one, made by putting other elements into a structure from the Materials Project or the Crystallography Open Database and relaxing it with the learned potential PET-OMat"}, "values": {"filled_shells": {"Ti 3d": {"electrons_per_atom": 3.0, "centre_eV": -1.59, "lower_mark_eV": -4.9, "upper_mark_eV": -0.3}, "Ga 4s": {"electrons_per_atom": 1.1, "centre_eV": -6.71, "lower_mark_eV": -10.1, "upper_mark_eV": -2.6}, "Ga 4p": {"electrons_per_atom": 2.2, "centre_eV": -3.67, "lower_mark_eV": -8.5, "upper_mark_eV": -1.1}, "Sn 5s": {"electrons_per_atom": 1.2, "centre_eV": -8.36, "lower_mark_eV": -10.6, "upper_mark_eV": -3.9}, "Sn 5p": {"electrons_per_atom": 2.9, "centre_eV": -3.78, "lower_mark_eV": -7.5, "upper_mark_eV": -1.5}}, "states_at_the_fermi_level_per_eV_per_atom": 0.38, "mean_states_per_eV_per_atom_in_ranges_from_the_fermi_level": {"−1.5 to 0 eV": 0.6, "−0.3 to 0 eV": 0.54, "0 to 0.3 eV": 0.37, "0 to 1.5 eV": 0.69}, "shares_at_the_fermi_level_percent": {"Ti 3d": 75, "Ga 4p": 14, "Ga 4s": 4, "Sn 5p": 3, "Sn 5s": 1, "the rest": 4}, "states_at_the_fermi_level_per_eV_per_atom_of_its_element": {"Ti 3d": 0.71, "Ga 4s": 0.027, "Ga 4p": 0.1, "Sn 5s": 0.022, "Sn 5p": 0.1}}, "ground_state": {"method": "r²SCAN", "program": "our DFT code", "energy_above_hull_meV_per_atom": 33, "magnetic_order": "none"}, "notes_on_the_results": {"notes": ["Within 1.5 eV of the Fermi level the density of states, per eV and atom and averaged over about 0.1 eV, is highest (1.22) at the upper end of that range. Within 1.5 eV of the Fermi level it is lowest (0.34) at +0.10 eV."]}, "run_times": {"this_property": ["Our DFT code, r²SCAN single point with density of states (10 atoms, 324 k-points, 1,936-point k-mesh for the density of states): 22 s on 16 vCPUs (AMD EPYC)."]}}